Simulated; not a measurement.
{"series": "Capture at the levels of As_Al in wurtzite AlN", "what_changes": "the charge", "about": "These values are gathered from the members' own records, and the series may have further members that aren't given here. A pair of members is compared in the methods that have both. The methods disagree on it if two put it in opposite orders, each by more than any stated margin, and it's otherwise too close to tell if one is within that margin. Signs are counted likewise. A percentage is null where the mean size is within the margin. Agreement between methods doesn't show that they're right.", "quantities": [{"quantity": "the level above the valence band, in eV", "methods_and_checks": ["DFT, in supercells of 120 to 224 sites, with the screened hybrid HSE06, r²SCAN with 1/ε∞ of exact exchange (DD-r²SCAN), the middle-range hybrid HISS and plain r²SCAN. Each has its own band edges and its own curves, along the line between the two charges' minima. A small v is a vacancy. HSE06's levels passed their lab check, missing 55 measured ones, mostly in Si, Ge and GaN, by 0.13 eV on average (10% of the gap), while HISS's and r²SCAN's failed it. HSE06's differences within a host missed by 0.14 eV, nearly their own mean size, its only three in oxides were about 0.4 eV too shallow, and no gate oxide or silicon nitride was checked."], "members": [{"member": "(+2/+1)", "note": "+1 is never the stable charge.", "HSE06": 3.61, "DD-r²SCAN": 4.11, "HISS": 4.27, "r²SCAN": 2.84}, {"member": "(+1/0)", "note": "+1 is never the stable charge. Its own record has further notes.", "HSE06": 2.94, "DD-r²SCAN": 3.46, "HISS": 3.36, "r²SCAN": 2.43}, {"member": "(0/-1)", "note": "-1 is never the stable charge. Its own record has further notes.", "HSE06": 4.65, "DD-r²SCAN": 5.12, "HISS": 5.19, "r²SCAN": 3.99}, {"member": "(-1/-2)", "note": "-1 is never the stable charge.", "HSE06": 4.49, "DD-r²SCAN": 5.02, "HISS": 4.96, "r²SCAN": 3.97}, {"member": "(-3/-4)", "note": "-3 is never the stable charge. Its own record has further notes. It's outside the gap in r²SCAN.", "HSE06": 5.51, "DD-r²SCAN": 6.07, "HISS": 6.02, "r²SCAN": 5.02}], "agreement": {"margin": 0.03, "all methods": {"on_each_member's_sign": {"agree": 5, "disagree": 0}, "on_each_pair's_order": {"agree": 9, "disagree": 0}}, "DD-r²SCAN against HSE06": {"on_each_member's_sign": {"agree": 5, "disagree": 0}, "on_each_pair's_order": {"agree": 10, "disagree": 0}, "mean_difference": 0.516, "mean_absolute_difference_as_percent_of_the_mean_size": 12.2, "mean_absolute_difference_in_changes_between_members_as_percent_of_their_mean_size": 3.4}, "HISS against HSE06": {"on_each_member's_sign": {"agree": 5, "disagree": 0}, "on_each_pair's_order": {"agree": 10, "disagree": 0}, "mean_difference": 0.52, "mean_absolute_difference_as_percent_of_the_mean_size": 12.3, "mean_absolute_difference_in_changes_between_members_as_percent_of_their_mean_size": 8.9}, "r²SCAN against HSE06": {"on_each_member's_sign": {"agree": 5, "disagree": 0}, "on_each_pair's_order": {"agree": 9, "disagree": 0}, "mean_difference": -0.59, "mean_absolute_difference_as_percent_of_the_mean_size": 13.9, "mean_absolute_difference_in_changes_between_members_as_percent_of_their_mean_size": 11.5}}}, {"quantity": "the mean of the two charges' relaxation energies, in eV", "methods_and_checks": ["DFT, in supercells of 120 to 224 sites, with the screened hybrid HSE06, r²SCAN with 1/ε∞ of exact exchange (DD-r²SCAN), the middle-range hybrid HISS and plain r²SCAN. Each has its own band edges and its own curves, along the line between the two charges' minima. A small v is a vacancy. These missed their lab check: 20 in HSE06, mostly in GaN, were too large by 0.17 eV on average (53% of their mean), as an offset and not a factor, though changes within a host were good to 28%."], "members": [{"member": "(+2/+1)", "note": "+1 is never the stable charge.", "HSE06": 1.39, "DD-r²SCAN": 1.64, "HISS": 1.74, "r²SCAN": 1.32}, {"member": "(+1/0)", "note": "+1 is never the stable charge. Its own record has further notes.", "HSE06": 1.43, "DD-r²SCAN": 1.5, "HISS": 1.57, "r²SCAN": 1.33}, {"member": "(0/-1)", "note": "-1 is never the stable charge. Its own record has further notes.", "HSE06": 1.51, "DD-r²SCAN": 1.65, "HISS": 1.72, "r²SCAN": 1.48}, {"member": "(-1/-2)", "note": "-1 is never the stable charge.", "HSE06": 0.96, "DD-r²SCAN": 1.01, "HISS": 1.03, "r²SCAN": 0.93}, {"member": "(-3/-4)", "note": "-3 is never the stable charge. Its own record has further notes.", "HSE06": 0.9, "DD-r²SCAN": 0.94, "HISS": 0.97, "r²SCAN": 0.85}], "agreement": {"margin": 0.03, "all methods": {"on_each_member's_sign": {"agree": 5, "disagree": 0}, "on_each_pair's_order": {"agree": 8}}, "DD-r²SCAN against HSE06": {"on_each_member's_sign": {"agree": 5, "disagree": 0}, "on_each_pair's_order": {"agree": 8}, "mean_difference": 0.11, "mean_absolute_difference_as_percent_of_the_mean_size": 8.9, "mean_absolute_difference_in_changes_between_members_as_percent_of_their_mean_size": 30.2}, "HISS against HSE06": {"on_each_member's_sign": {"agree": 5, "disagree": 0}, "on_each_pair's_order": {"agree": 8}, "mean_difference": 0.168, "mean_absolute_difference_as_percent_of_the_mean_size": 13.6, "mean_absolute_difference_in_changes_between_members_as_percent_of_their_mean_size": 41.4}, "r²SCAN against HSE06": {"on_each_member's_sign": {"agree": 5, "disagree": 0}, "on_each_pair's_order": {"agree": 9, "disagree": 0}, "mean_difference": -0.056, "mean_absolute_difference_as_percent_of_the_mean_size": 4.5, "mean_absolute_difference_in_changes_between_members_as_percent_of_their_mean_size": 10.7}}}, {"quantity": "the classical barrier to capturing an electron, in eV, where the level is in the gap and the curves give one under 2.5", "methods_and_checks": ["DFT, in supercells of 120 to 224 sites, with the screened hybrid HSE06, r²SCAN with 1/ε∞ of exact exchange (DD-r²SCAN), the middle-range hybrid HISS and plain r²SCAN. Each has its own band edges and its own curves, along the line between the two charges' minima. A small v is a vacancy. These missed their lab check: half of 16 in HSE06 were 0.12 to 2.3 eV where the measured activation energy is under 0.09, so a high one doesn't show that the real capture is slow."], "members": [{"member": "(+2/+1)", "note": "+1 is never the stable charge. HSE06's and r²SCAN's rest on an extended curve."}, {"member": "(+1/0)", "note": "+1 is never the stable charge. Its own record has further notes."}, {"member": "(0/-1)", "note": "-1 is never the stable charge. Its own record has further notes. HSE06's, DD-r²SCAN's, HISS's and r²SCAN's rest on an extended curve.", "HSE06": 0.07, "DD-r²SCAN": 0.0, "HISS": 0.02, "r²SCAN": 0.08}, {"member": "(-1/-2)", "note": "-1 is never the stable charge.", "HSE06": 0.0, "DD-r²SCAN": 0.07, "HISS": 0.07, "r²SCAN": 0.0}, {"member": "(-3/-4)", "note": "-3 is never the stable charge. Its own record has further notes.", "DD-r²SCAN": 0.04, "HISS": 0.04}]}, {"quantity": "the classical barrier to capturing a hole, in eV, where the level is in the gap and the curves give one under 2.5", "methods_and_checks": ["DFT, in supercells of 120 to 224 sites, with the screened hybrid HSE06, r²SCAN with 1/ε∞ of exact exchange (DD-r²SCAN), the middle-range hybrid HISS and plain r²SCAN. Each has its own band edges and its own curves, along the line between the two charges' minima. A small v is a vacancy. These missed their lab check: half of 16 in HSE06 were 0.12 to 2.3 eV where the measured activation energy is under 0.09, so a high one doesn't show that the real capture is slow."], "members": [{"member": "(+2/+1)", "note": "+1 is never the stable charge."}, {"member": "(+1/0)", "note": "+1 is never the stable charge. Its own record has further notes."}, {"member": "(0/-1)", "note": "-1 is never the stable charge. Its own record has further notes. HSE06's is over 2.5."}, {"member": "(-1/-2)", "note": "-1 is never the stable charge. HSE06's is over 2.5."}, {"member": "(-3/-4)", "note": "-3 is never the stable charge. Its own record has further notes. HSE06's is over 2.5."}]}]}